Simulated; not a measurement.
{"title": "The residual resistivity of Co2Si (space group Pnma) with a long-range order of 0.51", "composition, at.%": {"Co": 66.7, "Si": 33.3}, "the perfect crystal": "Co2Si (space group Pnma), Pnma (62)", "series": ["The residual resistivity of Co2Si (space group Pnma) as it loses its order", "The residual resistivity of silicides with a long-range order of about 0.5"], "method": "The Kubo–Greenwood formula, summed by our own script on the levels and velocities of plane-wave PAW DFT in VASP 6.6.1, in PBEsol, r²SCAN and LDA, all on structures that PBEsol relaxed at 400 eV on 2×2×2 k-points. Each method has one self-consistent run on each cell, on 8 other inequivalent k-points, at 400 eV, with a Gaussian smearing of 0.1 eV and the PBE PAW datasets Si and Co. The moments are collinear and began parallel, but were free to turn over, and no other magnetic order was tried. Each spin's resistivity is fitted alone, and the two are combined in parallel, as if no spin flipped. PBEsol comes first, since r²SCAN tends to overestimate metals' moments. Since weak moments are easily lost, each run's charge first settled without spin, and moments of 0.8 μB on each Co then had 20 steps of plain mixing, before Pulay's. The atoms' relaxation lacked that care, and may have had smaller moments or none. A periodic cell conducts perfectly by itself, so each one's conductivity, as a mean over directions, was summed with an added scattering rate η of 0.1 to 0.5 eV (a Lorentzian's half width), and fitted to 1/(ρ + aη) + cη. The result is the cells' mean ρ, and the extrapolation is our own. The atoms are at rest, so it leaves out phonons, as well as grain boundaries, surfaces, spin–orbit coupling and localisation beyond the cell.", "structures found by": "Three supercells of different shapes each had 128 Co and 64 Si sites. In each, 21 random atoms of each element swapped places. The long-range order is 1 less the shares of each element's sites that hold the other, so that 0 is random. Each cell was shaken and relaxed on the learned potential PET-MAD, and PBEsol then relaxed its atoms and its cell. The disorder is frozen in, and wasn't annealed. We didn't calculate whether the crystal would hold so much, or would hold it in this form, so a real film may instead have other defects, clusters or a second phase.", "our tests": "We compared about 680 of our results with about 3 defects for each 100 sites, in PBEsol, with the dilute limit by another method and program, which they needn't match exactly. In hosts with ample carriers, about 530 defects with no spin gave a median of 0.99 times that limit, with four fifths between 0.78 and 1.22 times, and all between 0.3 and 2.5. Another 70 weak scatterers, whose limit is under 5 µΩ·cm, gave 0.8 to 2.3 times, and 34 that were run with spin 0.2 to 1.9. In semimetals and other hosts with few carriers, 46 gave 0.1 to 3.3 times. That leaves out the cases that we call unresolved and ten whose guests lay in another place, and no larger amount was compared. The functionals share these errors, so their spread is no bound on them.", "lab check": "This method narrowly passed its lab check on crystals. r²SCAN (or PBEsol, for three with moments) was off by a factor of 1.32 on average, where our limit for passing is 1.35, against the measured residual resistivities of 21 crystals with 2 to 26% of vacancies or solutes. It gave 0.6 to 1.3 times the measured value, but 3.5 times for one nitride whose perfect crystal is unstable. It put in the right order all ten pairs that differ only in amount, and whose measured values differ by over 20%. None had interstitials or exchanged atoms, and none was of NiAl, TiN, Ru, Mo, Rh or Ir.", "doubts": ["Its moments began parallel, and its electrons' spins never flip. Unaligned moments or spin–orbit coupling could raise the value. r²SCAN tends to overestimate metals' moments.", "Some of these results are doubtful; see the notes after them."], "results": {"PBEsol": {"the residual resistivity, in µΩ·cm": 133, "the same from each cell alone, µΩ·cm": [139, 132, 130], "the same from η of 0.2 to 0.6 eV, µΩ·cm": 133, "the same for each spin alone, along the starting moments and against them, as a mean over the cells with spin, µΩ·cm": [230, 310], "the same for the perfect crystal, which should give zero, µΩ·cm": 43.2, "the perfect crystal's for each spin alone, µΩ·cm": [68.6, 117.4], "states at the Fermi level, per eV and atom": 0.97, "the perfect crystal's states there": 0.84, "energy over the perfect crystal, eV per atom": 0.198, "mean and largest size of an atom's moment, μB": [0.38, 1.59], "each cell's net moment and the sum of its atoms' moments' sizes, μB": [[69.3, 71.4], [71.0, 73.5], [70.2, 72.9]]}, "r²SCAN": {"the residual resistivity, in µΩ·cm": 123, "the same from each cell alone, µΩ·cm": [119, 120, 131], "the same from η of 0.2 to 0.6 eV, µΩ·cm": 123, "the same for each spin alone, along the starting moments and against them, as a mean over the cells with spin, µΩ·cm": [170, 420], "the same for the perfect crystal, which should give zero, µΩ·cm": 21.9, "the perfect crystal's for each spin alone, µΩ·cm": [43.2, 50.6], "states at the Fermi level, per eV and atom": 0.68, "the perfect crystal's states there": 0.52, "energy over the perfect crystal, eV per atom": 0.185, "mean and largest size of an atom's moment, μB": [0.69, 1.94], "each cell's net moment and the sum of its atoms' moments' sizes, μB": [[124.5, 128.5], [129.3, 133.7], [130.3, 134.8]]}, "LDA": {"the residual resistivity, in µΩ·cm": 132, "the same from each cell alone, µΩ·cm": [136, 130, 131], "the same from η of 0.2 to 0.6 eV, µΩ·cm": 131, "the same for each spin alone, along the starting moments and against them, as a mean over the cells with spin, µΩ·cm": [240, 290], "the same for the perfect crystal, which should give zero, µΩ·cm": 52.5, "the perfect crystal's for each spin alone, µΩ·cm": [87.0, 132.3], "states at the Fermi level, per eV and atom": 1.0, "the perfect crystal's states there": 0.99, "energy over the perfect crystal, eV per atom": 0.211, "mean and largest size of an atom's moment, μB": [0.27, 1.4], "each cell's net moment and the sum of its atoms' moments' sizes, μB": [[50.9, 52.3], [48.3, 49.8], [51.1, 52.8]]}}, "the methods' range, as % of their mean": 8, "the relaxed cells, in PBEsol": {"density, g/cm³": 7.74, "the perfect crystal's density, g/cm³": 7.9, "swelling over the perfect crystal with as many sites, % by volume (unsure by 0.5 points or more)": 2.1, "the largest principal strain of any cell against the perfect crystal, at equal volumes, % (unsure by up to 2 points)": 6.1, "rms move of the atoms from their sites, Å": 0.37, "shortest and typical distance from an atom of the first element to the nearest of the second, Å": {"Si–Si": [2.35, 2.51], "Si–Co": [2.18, 2.28], "Co–Co": [2.3, 2.4]}}, "the first cell": {"vectors, Å": [[-9.589, -3.579, -7.197], [-9.76, 3.544, 7.448], [0.112, 10.599, -7.278]], "atoms, Å": [["Si", -10.38, 2.61, 0.89], ["Si", -0.42, 2.67, -1.93], ["Si", -11.5, 4.2, 4.41], ["Si", -3.24, 2.63, -4.37], ["Si", -3.89, 0.97, -0.68], ["Si", -11.29, 8.01, -2.81], ["Si", -10.25, 9.82, -6.4], ["Si", -9.18, 0.59, -2.79], ["Si", -6.55, 0.86, -5.47], ["Si", -7.91, 2.74, -4.16], ["Si", -7.74, 13.21, -1.59], ["Si", -6.29, 11.54, -2.68], ["Si", -7.99, 2.72, 2.95], ["Si", -5.64, 2.66, 0.87], ["Si", -5.34, 6.02, -4.16], ["Si", -6.61, 4.34, -2.73], ["Si", -8.94, 4.41, -0.48], ["Si", -5.44, 5.97, -6.85], ["Si", -7.98, 6.37, 0.86], ["Si", -16.14, 1.06, -2.81], ["Si", -18.54, 0.92, -0.36], ["Si", -5.54, 6.12, 0.7], ["Si", -5.15, 9.9, -4.05], ["Si", -6.65, 7.88, -2.69], ["Si", -8.0, 9.66, -4.16], ["Si", -5.48, 9.71, -6.59], ["Si", -7.53, 2.5, -8.84], ["Si", -16.29, 4.21, -2.85], ["Si", -17.43, 6.07, -4.21], ["Si", -8.83, 0.88, -7.51], ["Si", -15.26, 6.19, -6.39], ["Si", -7.72, 6.15, -8.97], ["Si", -15.88, 7.83, -2.83], ["Si", -7.88, 6.09, -11.72], ["Si", -9.04, 4.48, -7.5], ["Si", -15.19, 9.72, -6.36], ["Si", -11.33, 7.79, -7.54], ["Si", -11.54, 7.81, -12.7], ["Si", -12.58, -0.74, -1.76], ["Si", -11.11, 7.82, -10.26], ["Si", -12.82, -0.76, -4.29], ["Si", -13.84, 7.94, -7.76], ["Si", -10.26, -0.78, -6.4], ["Si", -0.59, 6.21, -4.27], ["Si", -10.35, 2.78, -8.86], ["Si", -1.93, 4.46, -3.11], ["Si", -3.95, 4.4, -0.67], ["Si", -10.32, 9.62, 0.58], ["Si", -10.31, 2.63, -1.78], ["Si", -12.55, 2.46, -4.1], ["Si", -13.84, 1.05, -0.43], ["Si", -4.12, 7.92, -5.53], ["Si", -1.78, 8.06, -5.38], ["Si", -12.5, 5.97, -9.18], ["Si", -13.79, 4.2, -7.99], ["Si", -0.47, 9.61, -6.79], ["Si", -13.77, 4.38, -2.75], ["Si", -13.82, 4.37, -5.35], ["Si", -12.52, 6.25, -4.23], ["Si", -13.8, 4.42, -0.27], ["Si", -5.4, -0.79, -1.89], ["Si", -6.36, 7.85, -10.26], ["Si", -7.97, -1.07, -4.24], ["Si", -8.77, 7.99, -7.72], ["Co", -12.72, 2.66, 0.8], ["Co", -11.42, 11.48, -0.4], ["Co", -10.32, 2.63, 3.2], ["Co", -13.8, 11.46, -2.87], ["Co", -13.91, 11.46, -5.27], ["Co", -10.13, 13.22, -1.67], ["Co", -11.54, 11.47, -5.26], ["Co", -2.87, 9.68, -9.06], ["Co", -11.36, 11.51, -2.85], ["Co", -12.83, 2.61, 3.19], ["Co", -4.1, 7.95, -7.94], ["Co", -12.69, 6.21, 0.76], ["Co", -1.48, 0.94, -0.48], ["Co", -10.58, 6.19, 3.33], ["Co", -4.3, 0.87, -3.01], ["Co", -14.02, 4.38, 2.03], ["Co", -11.61, 4.43, 2.03], ["Co", -2.68, 2.55, -2.11], ["Co", -10.35, 6.24, 0.79], ["Co", -12.76, 9.68, -6.72], ["Co", -11.51, 7.94, -0.48], ["Co", -10.28, 9.75, -4.07], ["Co", -13.62, 7.9, -2.91], ["Co", -13.95, 7.95, -5.4], ["Co", -10.13, 9.78, -1.73], ["Co", -11.47, 7.99, -5.27], ["Co", -12.62, 9.77, -1.66], ["Co", -12.7, 9.74, -4.16], ["Co", -13.9, 7.88, -0.5], ["Co", -7.77, 2.65, -6.52], ["Co", -6.43, 0.86, -0.44], ["Co", -5.56, 2.67, -4.15], ["Co", -8.91, 0.87, -5.08], ["Co", -5.22, 2.66, -1.59], ["Co", -7.79, 2.57, -1.73], ["Co", -6.9, 0.84, -3.2], ["Co", -8.94, 0.86, -0.54], ["Co", -5.39, 2.73, -6.65], ["Co", -7.95, 2.64, 0.66], ["Co", -16.16, 7.92, -7.58], ["Co", -5.56, 2.71, 3.21], ["Co", -8.69, 11.58, -2.99], ["Co", -9.2, 0.89, 1.88], ["Co", -14.79, 9.74, -8.71], ["Co", -6.72, 11.37, -4.95], ["Co", -8.97, 11.4, -0.55], ["Co", -7.78, 6.23, -6.55], ["Co", -6.56, 4.4, -0.38], ["Co", -9.02, 4.41, -2.84], ["Co", -9.03, 4.46, -5.23], ["Co", -5.45, 6.11, -1.77], ["Co", -6.61, 4.47, -5.41], ["Co", -7.87, 6.15, -1.56], ["Co", -7.75, 6.15, -4.05], ["Co", -16.31, 0.88, -0.42], ["Co", -14.84, 2.74, -4.12], ["Co", -8.91, 4.32, 4.4], ["Co", -9.23, 4.5, 1.88], ["Co", -15.03, 2.74, -1.6], ["Co", -6.82, 4.55, 2.07], ["Co", -17.54, 2.71, -1.57], ["Co", -8.12, 6.27, 3.24], ["Co", -7.78, 9.73, -6.54], ["Co", -6.55, 7.91, -0.41], ["Co", -8.97, 7.93, -2.9], ["Co", -9.0, 7.91, -5.34], ["Co", -5.18, 9.71, -1.56], ["Co", -6.35, 8.06, -5.06], ["Co", -7.71, 9.71, -1.72], ["Co", -9.03, 7.96, -0.5], ["Co", -7.91, 9.68, 0.67], ["Co", -16.25, 4.37, -0.3], ["Co", -14.82, 6.03, -4.09], ["Co", -18.8, 4.77, -2.56], ["Co", -9.2, 8.02, 2.06], ["Co", -15.03, 6.02, -1.64], ["Co", -16.27, 4.35, -5.18], ["Co", -17.5, 9.65, -6.52], ["Co", -6.77, 4.38, -8.04], ["Co", -15.06, 9.67, -4.07], ["Co", -8.67, 4.07, -10.05], ["Co", -18.88, 7.74, -5.33], ["Co", -5.3, 6.15, -9.13], ["Co", -16.43, 7.86, -5.03], ["Co", -3.01, 2.68, 0.52], ["Co", -10.42, -1.03, -4.14], ["Co", -13.48, 8.05, -10.08], ["Co", -4.44, 0.87, 1.64], ["Co", -10.22, 9.42, -8.74], ["Co", -3.0, 6.21, -6.7], ["Co", -11.07, 0.8, -7.97], ["Co", -4.22, 4.37, -3.0], ["Co", -4.2, 4.45, -5.5], ["Co", -11.55, 8.0, 1.94], ["Co", -3.02, 6.16, -1.86], ["Co", -2.93, 6.22, -4.27], ["Co", -12.72, 2.7, -6.55], ["Co", -11.39, 0.91, -0.42], ["Co", -10.23, 2.66, -4.12], ["Co", -13.87, 0.9, -2.84], ["Co", -13.96, 0.84, -5.49], ["Co", -11.43, 0.92, -5.39], ["Co", -12.62, 2.68, -1.69], ["Co", -11.4, 0.84, -2.9], ["Co", -10.22, 2.65, -6.52], ["Co", -2.97, 9.66, -6.69], ["Co", -11.42, 4.42, -7.74], ["Co", -10.06, 6.03, -11.36], ["Co", -4.39, 7.91, -3.23], ["Co", -10.13, 6.22, -8.9], ["Co", -11.26, 4.35, -10.26], ["Co", -2.93, 9.77, -4.23], ["Co", -12.88, 6.1, -6.78], ["Co", -11.27, 4.33, -0.42], ["Co", -10.18, 6.2, -4.07], ["Co", -10.26, 6.18, -1.66], ["Co", -11.49, 4.42, -5.33], ["Co", -12.61, 6.13, -1.62], ["Co", -11.47, 4.47, -2.92], ["Co", -10.29, 6.15, -6.42], ["Co", -7.84, -0.92, -6.55], ["Co", -6.43, 7.93, -7.74], ["Co", -5.49, -0.95, -4.2], ["Co", -8.68, 7.78, -10.28], ["Co", -9.33, -2.74, -5.6], ["Co", -16.4, 11.44, -5.18], ["Co", -7.63, 9.67, -9.0], ["Co", -15.17, 2.56, 0.85]]}, "notes_on_the_results": {"doubts": ["The perfect crystal should give zero, but gives 43 µΩ·cm in PBEsol, 22 µΩ·cm in r²SCAN and 52 µΩ·cm in LDA, as the fit can take low transitions between a crystal's own bands for scattering. But these cells' spectrum in PBEsol is flat on average up to 0.3 eV, and each method's value is within 10% of what its lowest 0.05 eV gives with no fit, so the fit probably doesn't err so here.", "The perfect crystal has few or slow carriers, which so few k-points sample poorly, so with few or weak defects the value may be off severalfold.", "Any ferromagnetism of this crystal is weak, depends on the functional, and may not be the real crystal's.", "A cell changed its shape by 6%, which a film's surroundings might not allow."]}, "run_times": ["relaxations with the learned potential PET-MAD, and not DFT, 4 runs (192 atoms): 26 to 65 s each on 4 vCPUs (Intel Xeon).", "PBEsol test for moments, in VASP, 4 runs (192 atoms): 2,122 to 3,612 s each on 32 vCPUs (AMD EPYC, Intel Xeon).", "PBEsol relaxation, in VASP, 5 runs (192 atoms): 1,394 to 12,566 s each on 32 vCPUs (AMD EPYC, Intel Xeon).", "r²SCAN single point with optical matrix elements, in VASP, 6 runs (192 atoms): 5,843 to 17,656 s each on 32 vCPUs (AMD EPYC, Intel Xeon).", "PBEsol single point with optical matrix elements, in VASP, 6 runs (192 atoms): 4,990 to 6,796 s each on 32 vCPUs (AMD EPYC, Intel Xeon).", "LDA single point with optical matrix elements, in VASP, 6 runs (192 atoms): 4,798 to 10,129 s each on 32 vCPUs (AMD EPYC, Intel Xeon)."]}